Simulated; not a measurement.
{"formula": "LiGaI4", "space_group": "P2_1/c", "property": "electric field gradients and quadrupole couplings", "method": {"name": "r²SCAN+rVV10", "program": "dft", "known_error": "In our tests on 74 crystals, 83 quadrupole couplings of various elements lay typically 10% from the measured ones, and within 25% four times in five, though small ones can be far off."}, "notes": ["The gradients are for atoms at rest. Vzz is the tensor's principal value of largest size. A coupling is the size of eQVzz/h, for the isotope's tabulated quadrupole moment Q (Stone, IAEA, INDC(NDS)-0833, 2021). A site's number counts its element's sites in the structure's order.", "Spin–orbit coupling is left out, which can move the gradients at and beside I. In our tests it moved some heavy elements' by next to nothing, and Bi's in Bi₂Se₃ by over half.", "The remaining notes are on the crystal's structure and ground state.", "The gap of a halide in r²SCAN+rVV10 is typically 25 to 35% too narrow, by our tests.", "With spin–orbit coupling a gap in r²SCAN+rVV10 is usually too narrow, so it needn't be nearer the real one than the gap without."], "caution": "Some of these results are doubtful; see the notes after them.", "structure": {"cell": {"a": 8.031, "b": 7.328, "c": 14.659, "beta": 92.67}, "sites": [["Li", "4e", 0.1465, 0.0071, 0.3776], ["Ga", "4e", 0.2974, 0.1743, 0.5986], ["I", "4e", 0.0623, 0.1727, 0.1866], ["I", "4e", 0.1892, 0.6537, 0.0674], ["I", "4e", 0.3129, 0.1704, 0.9436], ["I", "4e", 0.4313, 0.6859, 0.8053]], "relaxed_in": "r²SCAN+rVV10", "starting_structure": "a calculated one from the Materials Project"}, "values": {"sites": {"Li": {"Vzz_1e21_V_per_m2": 0.036, "asymmetry": 0.47, "isotope": "7Li", "quadrupole_coupling_size_MHz": 0.035, "highest_NQR_line_MHz": 0.018}, "Ga": {"Vzz_1e21_V_per_m2": 2.02, "asymmetry": 0.98, "isotope": "69Ga", "quadrupole_coupling_size_MHz": 8.37, "highest_NQR_line_MHz": 4.81}, "I1": {"Vzz_1e21_V_per_m2": 51.9, "asymmetry": 0.32, "Vzz_axis": "towards a neighbouring Ga", "isotope": "127I", "quadrupole_coupling_size_MHz": 863, "highest_NQR_line_MHz": 254}, "I2": {"Vzz_1e21_V_per_m2": 51.0, "asymmetry": 0.07, "Vzz_axis": "towards a neighbouring Ga", "isotope": "127I", "quadrupole_coupling_size_MHz": 848, "highest_NQR_line_MHz": 254}, "I3": {"Vzz_1e21_V_per_m2": 59.4, "asymmetry": 0.25, "Vzz_axis": "towards a neighbouring Ga", "isotope": "127I", "quadrupole_coupling_size_MHz": 988, "highest_NQR_line_MHz": 293}, "I4": {"Vzz_1e21_V_per_m2": 63.0, "asymmetry": 0.18, "Vzz_axis": "towards a neighbouring Ga", "isotope": "127I", "quadrupole_coupling_size_MHz": 1048, "highest_NQR_line_MHz": 312}}}, "ground_state": {"method": "r²SCAN+rVV10", "program": "dft", "energy_above_hull_meV_per_atom": 0, "magnetic_order": "none"}, "notes_on_the_results": {"notes": ["By Löwdin's projections, I1's p orbital along the axis of Vzz holds 1.50 electrons, and the two across it 1.90 each on average; I3's p orbital along the axis of Vzz holds 1.46 electrons, and the two across it 1.90 each on average; I4's p orbital along the axis of Vzz holds 1.45 electrons, and the two across it 1.90 each on average. These counts move charge from anions to cations, so they compare only between sites with like neighbours, and to about 0.03 electron. In our tests such counts followed large changes of a gradient, but not always those of about 10%.", "Where the asymmetry is near 1, Vzz's sign and axis say little.", "The remaining notes are on the crystal's structure and ground state.", "The ground state's band edges weren't searched for again with spin–orbit coupling, so its gap with that may be too wide."]}, "run_times": {"this_property": ["r²SCAN+rVV10 single point with electric field gradients (24 atoms, 48 k-points): 23 s on 16 vCPUs (AMD EPYC).", "r²SCAN+rVV10 single point (24 atoms, 48 k-points): 35 s on 16 vCPUs (AMD EPYC).", "Together these used 15 vCPU-minutes."]}}